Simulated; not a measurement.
{"formula": "PdSc3O6", "space_group": "R-3", "property": "magnetic ordering temperature, exchange couplings and magnons", "method": {"name": "r²SCAN fit to collinear orders' energies, with a classical Monte Carlo", "program": "The DFT code and UppASD 6.0.2", "known_error": "On insulators in our tests, it came within a quarter of the measured ordering temperature for 8 of 17, and was mostly too high."}, "notes": ["The couplings are from the energies of collinear orders, with the relaxed crystal held. 6 runs were made, in cells of up to 40 atoms. The k-meshes have 18 to 27 points.", "The magnons are from linear spin-wave theory without anisotropy.", "The Curie–Weiss temperature is much rougher than an ordering temperature, and can have the wrong sign where couplings compete.", "A coupling's neighbours are the number of such pairs that an atom of its first site has, on average.", "With the same couplings, quantum spins S would have mean-field and Curie–Weiss temperatures (S + 1)/S times as large as these classical ones.", "An element's sites are numbered as they come in the structure.", "The remaining notes are on the crystal's structure and ground state.", "r²SCAN can choose the wrong magnetic order, or give one to a crystal that really has none."], "caution": "Some of these results are doubtful; see the notes after them.", "structure": {"cell": {"a": 8.926, "c": 10.375}, "sites": [["Pd", "3a", 0, 0, 0], ["Pd", "3b", 0, 0, 0.5], ["Sc", "18f", 0.0453, 0.2681, 0.2072], ["O", "18f", 0.0229, 0.2323, 0.4012], ["O", "18f", 0.0301, 0.1833, 0.8747]], "relaxed_in": "r²SCAN", "starting_structure": "a calculated one from the Alexandria database"}, "values": {"neel_temperature_K": 2.3, "mean_field_temperature_K": 3.9, "curie_weiss_temperature_K": -6.5, "model_keeps_the_order": true, "magnon_bandwidth_meV": 1.1, "fastest_magnon_speed_km_per_s": 0.64, "slowest_magnon_speed_km_per_s": 0.1, "mean_spins_with_what_they_induce_μB": {"Pd2": 2.0}, "chief_couplings": [{"pair": "Pd2–Pd2", "distance_Å": 6.21, "neighbours": 6, "spins": "opposed", "J_meV": -0.22}, {"pair": "Pd2–Pd2", "distance_Å": 8.63, "neighbours": 6, "spins": "parallel", "J_meV": -0.05}]}, "ground_state": {"method": "r²SCAN", "program": "dft", "energy_above_hull_meV_per_atom": 71, "magnetic_order": "antiferromagnetic"}, "notes_on_the_results": {"notes": ["They are fitted to E = −Σ J e·e over pairs of unit vectors, so a positive J favours parallel spins. There are 2 couplings, out to 8.6 Å, which take in those of longer bonds. The fit misses the energies by 0.06 meV per spin, where those energies span 1.4 meV per spin. So large a misfit could hide weak couplings that matter, so the results are rough.", "All of one atom's couplings add up to: Pd2 +1.01 meV. In such a sum each counts as positive where it favours this order. In the model, parallel spins lie 1.3 meV per spin above this order, with the structure held.", "In the model this order is stable against every small turn, so no spiral, canting or other order lies lower.", "The remaining notes are on the crystal's structure and ground state.", "Without a U, the gap in r²SCAN of a compound with moments on an open d shell can be several times too narrow."]}, "run_times": {"this_property": ["r²SCAN single point, 6 runs (40 atoms, spin-polarised): from 10 s (3×3×3 k-mesh) to 19 s (24 k-points) on 16 vCPUs (AMD EPYC), summing to 89 s.", "UppASD, classical Heisenberg Monte Carlo temperature scan with the model's ground state and spin waves (2 spins and 12 couplings per cell, supercells of some thousands of spins): 23 s on 16 vCPUs (AMD EPYC).", "Together these used 30 vCPU-minutes."]}}